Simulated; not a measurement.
{"formula": "CmIr2", "space_group": "Fd-3m", "property": "magnetic moments under pressure", "method": {"name": "r²SCAN, from cells of slightly less and more volume with the shape and atoms relaxed, at 0 K", "program": "dft", "known_error": "In our tests of r²SCAN on three strongly magnetic metals, the net moment's fall with pressure was within 12% of the measured one in two of them, but three times too small in YFe₂, and in 29 crystals whose d ln m/d ln V was 1 or more, another meta-GGA found no magnetic order in half, and typically differed by a factor of two in the rest."}, "notes": ["The values leave out spin–orbit coupling.", "The remaining notes are on the crystal's structure and ground state.", "Nearly all the compounds of Cm from which the hull is built are copies of like elements' compounds, so a missing competing phase is likelier than usual.", "r²SCAN can choose the wrong magnetic order in a metal."], "caution": "The crystal's structure or ground state is in some doubt; see the notes after the results.", "values": {"log_moment_slope_with_log_volume": 0.15, "hydrostatic_bulk_modulus_GPa": 207}, "structure": {"origin_choice": 2, "cell": {"a": 7.591}, "sites": [["Cm", "8a", 0.125, 0.125, 0.125], ["Ir", "16d", 0.5, 0.5, 0.5]], "relaxed_in": "r²SCAN", "starting_structure": "a measured one from the Crystallography Open Database"}, "ground_state": {"method": "r²SCAN", "program": "dft", "energy_above_hull_meV_per_atom": 0, "magnetic_order": "ferromagnetic"}, "notes_on_the_results": {"notes": ["With 2% less and more volume (steps of 0.02 in ln V), and the shape and atoms relaxed, in the same magnetic order, the pressure changes by +4.33 and −3.94 GPa, which is a bulk modulus of 207 GPa.", "The integral of the spin density's size, which is 2.44 μB per atom, changes by −0.30% when squeezed and by +0.30% when stretched, so d ln m/d ln V is 0.15. The net moment changes by −0.003 and +0.003 μB per formula unit.", "The remaining notes are on the crystal's structure and ground state.", "Spin–orbit coupling takes the ground state's density of states at the Fermi level from 0.45 to 0.65 per eV per atom. So large a change may come from a sharp peak, and is then unreliable."]}, "run_times": {"this_property": ["r²SCAN relaxation in a fixed cell, 3 runs (6 atoms, 9×9×9 k-mesh, spin-polarised, 1 step): 15 to 16 s each on 16 vCPUs, summing to 47 s."]}}